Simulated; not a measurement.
{"material": "amorphous Sc₂O₃", "defect": "Nb in place of Sc", "method": "These results are calculated by density functional theory, in the hybrid HSE06 unless a key names another functional. The film is modelled by 6 periodic cells, with no surface, which were chosen from 11 for a low energy and a wide gap. First the learned potential PET-MAD-S 1.6 quenched them from the melt at about 300 K/ps, with springs to keep hot anions from pairing. r²SCAN then aged each by keeping whichever of over 100 local disturbances lowered it, and r²SCAN+rVV10 relaxed it to zero stress. Plain r²SCAN then relaxed its atoms once more. Each site is a random Sc atom of a cell. The film only relaxes about the defect, and isn't melted or annealed with it, so an impurity that was there during growth may be bonded otherwise. Our plane-wave PAW DFT code relaxed each charge at fixed volume and spin, first in r²SCAN (500 eV) from distorted starts and from the neighbouring charges' structures, and then in HSE06 (450 eV) from the best of those, at Γ. Spin–orbit coupling and zero-point motion are left out. Charged cells have Kumagai and Oba's correction, and vertical levels that of Gake et al., both in our own code, with the film's dielectric constants from perturbation theory in r²SCAN, at Γ in one to three of its cells.", "known_error": "In our tests, mostly on vacancies, H and main-group guests in oxides and nitrides, a site's thermodynamic level in HSE06 moved by 0.05 eV in VASP at the same structures (root mean square), by 0.2 in a cell four times as large, and by 0.2 with 60% more starts, which moved a mean of six sites by 0.1. Most hardly moved, and a few by 1 eV or more. Those starts moved HSE06's vertical levels by 0.4 eV, and formation energies in both HSE06 and r²SCAN by 0.2, apart from two sites in Si₃N₄. Where we compared them, HSE06's gaps of such cells lay from about 1.5 eV under measured ones (SiO₂ and AlN) to about 1 over (Nb₂O₅), so whether a level near an edge is in a real film's gap isn't settled.", "check_against_measurements": "In HSE06, eleven vertical levels in amorphous oxides were 0.9 eV from measured absorption, photoemission and detrapping energies (root mean square), which misses our bar of 0.6, though an absorption also has the attraction that these leave out. The error in a change was 1.2 eV, against 2.1 for predicting none. HSE06's thermodynamic levels in two silicate glasses failed against redox potentials in melts: under 80% of pairs were in order, and changes were worse than predicting none. A melt compensates each charge and these cells don't, and the errors follow the defect's charge, by about 1 eV for each unit.", "definitions": "A level is the Fermi level at which two relaxed charges are equal in energy, whatever barrier lies between them. A vertical level keeps the atoms of its first charge, and has no attraction between electron and hole. Each method's edges are its own highest filled and lowest empty levels of the same cell with nothing added. They can be tail states, and they and the film's own traps can lie on the miscoordinated atoms that a fast quench leaves. U is the level at which a charge gains an electron less that at which it loses one. It is given only at sites where every carrier is on or beside the defect, and the spin on the Nb changes in both steps with no bond between anions made or broken, so its mean needn't be the difference of the mean levels. A carrier counts as spread if under about half of it lies in a sphere of 15 atoms' volume. So small a cell can't hold a shallow, hydrogen-like state. A state with no unpaired electron is spin-restricted. Each method has its own state of each charge, which is the lowest that it found, except that one with a spread carrier has to be 0.7 eV lower to count, and one with a carrier trapped elsewhere 0.5 eV. Charges that weren't tried can be lower, as the film itself can trap further carriers. A bond is any contact within 0.45 Å of the covalent radii's sum that no third atom bridges at over 80°. Formation energies have the Fermi level at the method's own valence edge, and exchange atoms with bcc Nb and hcp Sc. They leave out what the glass itself gained, where undoing the defect shows a gain. If the Nb held all the change, its formal valence would be the charge plus 3. An atom's spin or share is that in its Voronoi cell.", "charges_tried": ["+2", "+1", "0", "−1"], "site": "2 of 6", "place_angstrom": [2.02, 2.23, 7.72], "bonds_of_the_Sc_that_was_there_in_r2scan": "O at 1.99, O at 2.06, O at 2.09, O at 2.09, O at 2.11, O at 2.12 Å", "the_host_cells_atoms_by_number_of_bonds_in_r2scan": {"O": {"3": 11, "4": 45, "5": 7}, "Sc": {"5": 8, "6": 30, "7": 4}}, "structure_before_relaxing_made_from_the_r2scan_host": {"lattice_angstrom": [[10.679, -0.24, -0.028], [-0.235, 10.701, 0.098], [-0.025, 0.101, 10.913]], "positions_angstrom": {"O1": [5.92, 8.95, 7.25], "O2": [6.5, 0.96, 1.56], "O3": [4.73, 3.15, 10.09], "O4": [3.81, 9.25, 5.46], "O5": [9.81, 4.94, 9.51], "O6": [1.84, 2.61, 9.66], "O7": [7.62, 6.35, 4.8], "O8": [2.94, 4.02, 7.15], "O9": [4.9, 6.62, 2.49], "O10": [10.43, 7.69, 9.77], "O11": [0.27, 3.4, 7.5], "O12": [9.78, 7.19, 1.46], "O13": [8.66, 9.43, 6.65], "O14": [5.4, 3.87, 2.18], "O15": [4.37, 1.11, 4.86], "O16": [0.79, 4.89, 5.34], "O17": [3.0, 8.47, 8.51], "O18": [10.64, 4.6, 1.45], "O19": [6.37, 9.04, 4.39], "O20": [2.04, 5.55, 9.33], "O21": [6.69, 1.15, 6.98], "O22": [1.56, 1.5, 5.84], "O23": [7.28, 8.79, 1.49], "O24": [6.85, 0.42, 9.81], "O25": [7.48, 5.99, 2.14], "O26": [5.34, 8.42, 10.46], "O27": [2.29, 5.14, 2.94], "O28": [6.1, 3.7, 5.0], "O29": [8.24, 4.05, 6.85], "O30": [1.29, 0.36, 8.32], "O31": [7.5, 6.68, 7.44], "O32": [1.8, 9.59, 10.68], "O33": [0.9, 9.57, 5.97], "O34": [9.41, 0.89, 8.47], "O35": [2.54, 3.85, 0.85], "O36": [9.06, 3.63, 4.31], "O37": [9.48, 1.37, 5.72], "O38": [9.7, -0.19, 11.23], "O39": [3.92, 1.31, 7.78], "O40": [8.08, 3.59, 1.12], "O41": [8.03, 8.69, 9.21], "O42": [1.45, 1.08, 0.92], "O43": [2.27, 7.43, 3.95], "O44": [7.36, 2.96, 9.67], "O45": [1.53, 10.26, 3.21], "O46": [9.19, 9.48, 3.32], "O47": [4.82, 6.32, 5.17], "O48": [4.97, 6.29, 7.97], "O49": [2.33, 6.69, 6.5], "O50": [10.19, 6.74, 4.07], "O51": [10.32, 6.41, 6.93], "O52": [7.57, 6.5, 10.36], "O53": [10.01, 2.49, 10.49], "O54": [8.98, 1.26, 2.2], "O55": [6.88, 1.05, 4.25], "O56": [2.14, 6.92, 0.93], "O57": [3.67, 1.61, 2.14], "O58": [4.33, 9.41, 2.17], "O59": [0.57, 2.4, 3.29], "O60": [5.45, 3.69, 7.64], "O61": [4.99, 5.65, 10.79], "O62": [4.11, 0.42, 10.58], "O63": [3.42, 3.53, 4.47], "Sc64": [9.56, 3.13, 2.46], "Sc65": [4.39, 2.8, 6.05], "Sc66": [9.19, 6.71, 8.6], "Sc67": [9.34, 5.32, 5.41], "Sc68": [2.61, 10.26, 1.5], "Sc69": [4.03, 4.77, 8.87], "Sc70": [5.4, 2.01, 3.08], "Sc71": [3.97, 7.75, 6.91], "Sc72": [6.36, 5.16, 6.64], "Sc73": [5.76, 1.93, 8.77], "Sc74": [3.26, 2.12, 0.15], "Sc75": [9.01, 8.55, 0.05], "Sc76": [5.55, 10.08, 0.5], "Sc77": [1.72, 7.7, 9.99], "Sc78": [8.94, 5.42, 0.62], "Sc79": [-0.39, 10.89, 6.84], "Sc80": [1.17, 5.24, 7.44], "Sc81": [2.37, 3.09, 2.8], "Sc82": [7.77, 2.39, 5.55], "Sc83": [7.61, 10.4, 8.22], "Sc84": [6.18, 7.11, 0.94], "Sc85": [0.82, 4.22, 10.56], "Sc86": [7.37, 8.13, 5.98], "Sc87": [0.87, 7.71, 5.48], "Sc88": [8.61, 7.55, 3.05], "Sc89": [3.53, 5.56, 1.33], "Sc90": [5.51, 10.53, 5.68], "Sc91": [6.29, 7.58, 8.94], "Sc92": [2.85, 10.33, 9.07], "Sc93": [9.14, 3.12, 8.57], "Sc94": [0.04, 0.42, 2.34], "Sc95": [6.23, 3.95, 0.29], "Sc96": [0.89, 6.57, 2.48], "Sc97": [4.29, 8.16, 3.73], "Sc98": [7.44, 10.43, 3.02], "Sc99": [6.1, 5.31, 3.58], "Sc100": [2.54, -0.04, 4.89], "Sc101": [2.83, 5.45, 4.86], "Sc102": [0.22, 2.91, 5.29], "Sc103": [8.21, 1.5, 0.21], "Sc104": [0.36, 1.0, 10.06], "Nb105": [2.02, 2.23, 7.72]}}, "gap_in_hse06_ev": 5.66, "gap_in_r2scan_ev": 4.41, "levels": [{"charges": "+2/+1", "above_valence_edge_in_hse06_ev": 3.63, "below_conduction_edge_in_hse06_ev": 2.04, "above_valence_edge_in_r2scan_ev": 2.95}, {"charges": "+1/0", "above_valence_edge_in_hse06_ev": 4.26, "below_conduction_edge_in_hse06_ev": 1.4, "above_valence_edge_in_r2scan_ev": 3.5}, {"charges": "0/−1", "above_valence_edge_in_hse06_ev": 4.65, "below_conduction_edge_in_hse06_ev": 1.02, "above_valence_edge_in_r2scan_ev": 4.02}], "vertical_levels": [{"from_charge": "+2", "to_charge": "+1", "above_valence_edge_in_hse06_ev": 4.69, "below_conduction_edge_in_hse06_ev": 0.97}, {"from_charge": "+1", "to_charge": "+2", "above_valence_edge_in_hse06_ev": 2.5, "below_conduction_edge_in_hse06_ev": 3.16}, {"from_charge": "+1", "to_charge": "0", "above_valence_edge_in_hse06_ev": 5.23, "below_conduction_edge_in_hse06_ev": 0.44}, {"from_charge": "0", "to_charge": "+1", "above_valence_edge_in_hse06_ev": 3.2, "below_conduction_edge_in_hse06_ev": 2.47}, {"from_charge": "−1", "to_charge": "0", "above_valence_edge_in_hse06_ev": 3.66, "below_conduction_edge_in_hse06_ev": 2.01}], "u_by_charge_in_hse06_ev": {"+1": 0.63, "0": 0.39}, "states_in_hse06": [{"charge": "+2", "unpaired_electrons": 0, "lowest_of_the_charges_tried_at_fermi_levels": "below 3.63 eV", "formation_energy_in_r2scan_ev": -2.47, "correction_included_in_hse06_ev": 0.51, "bonds_of_the_added_Nb": "O at 1.92, O at 1.95, O at 1.96, O at 1.96, O at 2.01, O at 2.02 Å", "unpaired_electrons_tried_in_either_method": [0], "starts": {"HSE06": 1, "r²SCAN": 6}, "largest_force_ev_per_angstrom": 0.02}, {"charge": "+1", "unpaired_electrons": 1, "carriers": "on or beside the defect", "lowest_of_the_charges_tried_at_fermi_levels": "above 3.63 eV and below 4.26 eV", "formation_energy_in_r2scan_ev": 0.48, "correction_included_in_hse06_ev": 0.17, "bonds_of_the_added_Nb": "O at 1.95, O at 1.96, O at 2.05, O at 2.06, O at 2.09, O at 2.11 Å", "atoms_with_most_spin": [{"atom": "Nb105", "spin": 0.66}], "unpaired_electrons_tried_in_either_method": [1], "starts": {"HSE06": 1, "r²SCAN": 6}, "largest_force_ev_per_angstrom": 0.019}, {"charge": "0", "unpaired_electrons": 2, "carriers": "on or beside the defect", "lowest_of_the_charges_tried_at_fermi_levels": "above 4.26 eV and below 4.65 eV", "formation_energy_in_r2scan_ev": 3.98, "bonds_of_the_added_Nb": "O at 2.02, O at 2.07, O at 2.09, O at 2.13, O at 2.13, O at 2.20 Å", "atoms_with_most_spin": [{"atom": "Nb105", "spin": 1.27}, {"atom": "Sc65", "spin": 0.11, "from_the_added_atom_angstrom": 2.9, "bonds": "O at 1.99, O at 2.08, O at 2.11, O at 2.19, O at 2.26, O at 2.38 Å"}], "other_minima": [{"uncorrected_energy_over_this_in_hse06_ev": 0.18, "unpaired_electrons": 0}], "unpaired_electrons_tried_in_either_method": [0, 2], "starts": {"HSE06": 2, "r²SCAN": 9}, "largest_force_ev_per_angstrom": 0.009}, {"charge": "−1", "unpaired_electrons": 3, "carriers": "on or beside the defect", "lowest_of_the_charges_tried_at_fermi_levels": "above 4.65 eV", "formation_energy_in_r2scan_ev": 8.01, "correction_included_in_hse06_ev": 0.0, "bonds_of_the_added_Nb": "O at 2.08, O at 2.15, O at 2.16, O at 2.19, O at 2.21, O at 2.24 Å", "atoms_with_most_spin": [{"atom": "Nb105", "spin": 1.81}, {"atom": "Sc65", "spin": 0.18, "from_the_added_atom_angstrom": 2.8, "bonds": "O at 2.01, O at 2.09, O at 2.11, O at 2.20, O at 2.31, O at 2.32 Å"}, {"atom": "O22", "spin": 0.12, "from_the_added_atom_angstrom": 2.2, "bonds": "Sc at 2.00, Sc at 2.02, Nb at 2.15, Sc at 2.24 Å"}, {"atom": "O8", "spin": 0.11, "from_the_added_atom_angstrom": 2.2, "bonds": "Sc at 2.09, Sc at 2.12, Sc at 2.20, Nb at 2.21, Sc at 2.53 Å"}], "other_minima": [{"uncorrected_energy_over_this_in_hse06_ev": 0.27, "unpaired_electrons": 1}], "unpaired_electrons_tried_in_either_method": [1, 3], "starts": {"HSE06": 2, "r²SCAN": 10}, "largest_force_ev_per_angstrom": 0.037, "relaxed_positions_of_atoms_that_moved_over_0.15_angstrom": {"O8": [2.96, 4.18, 7.1], "O22": [1.51, 1.38, 5.71]}}]}